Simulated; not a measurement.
{"formula": "TlPb2Cl5", "space_group": "P2_1/c", "property": "electric field gradients and quadrupole couplings", "method": {"name": "r²SCAN+rVV10", "program": "dft", "known_error": "In our tests on 74 crystals, 83 quadrupole couplings of various elements lay typically 10% from the measured ones, and within 25% four times in five, though small ones can be far off."}, "notes": ["The gradients are for atoms at rest. Vzz is the tensor's principal value of largest size. A coupling is the size of eQVzz/h, for the isotope's tabulated quadrupole moment Q (Stone, IAEA, INDC(NDS)-0833, 2021). A site's number counts its element's sites in the structure's order.", "Spin–orbit coupling is left out, which can move the gradients at and beside Tl and Pb. In our tests it moved some heavy elements' by next to nothing, and Bi's in Bi₂Se₃ by over half.", "We haven't compared a gradient at Tl, Pb1 and Pb2 with measurement, so the known error doesn't cover it.", "The remaining notes are on the crystal's structure and ground state.", "Without spin–orbit coupling, the gap in r²SCAN+rVV10 of a halide of Tl or Pb is typically about 10% too narrow.", "With spin–orbit coupling a gap in r²SCAN+rVV10 is usually too narrow, so it needn't be nearer the real one than the gap without."], "caution": "Some of these results are doubtful; see the notes after them.", "structure": {"cell": {"a": 8.915, "b": 7.851, "c": 12.4, "beta": 90.19}, "sites": [["Tl", "4e", 0.0109, 0.0526, 0.1666], ["Pb", "4e", 0.2464, 0.569, 0.0069], ["Pb", "4e", 0.495, 0.5167, 0.3244], ["Cl", "4e", 0.0422, 0.1777, 0.4167], ["Cl", "4e", 0.2692, 0.6868, 0.7766], ["Cl", "4e", 0.2763, 0.1556, 0.6886], ["Cl", "4e", 0.2787, 0.5389, 0.5011], ["Cl", "4e", 0.4572, 0.167, 0.4041]], "relaxed_in": "r²SCAN+rVV10", "starting_structure": "a calculated one from the Materials Project"}, "values": {"sites": {"Tl": {"Vzz_1e21_V_per_m2": 5.36, "asymmetry": 0.58}, "Pb1": {"Vzz_1e21_V_per_m2": -5.64, "asymmetry": 0.82}, "Pb2": {"Vzz_1e21_V_per_m2": 4.59, "asymmetry": 0.26}, "Cl1": {"Vzz_1e21_V_per_m2": 3.19, "asymmetry": 0.84, "Vzz_axis": "towards a neighbouring Pb", "isotope": "35Cl", "quadrupole_coupling_size_MHz": 6.29, "highest_NQR_line_MHz": 3.5}, "Cl2": {"Vzz_1e21_V_per_m2": 2.48, "asymmetry": 0.6, "Vzz_axis": "at 21° to its shortest bond (to Pb)", "isotope": "35Cl", "quadrupole_coupling_size_MHz": 4.9, "highest_NQR_line_MHz": 2.59}, "Cl3": {"Vzz_1e21_V_per_m2": -3.6, "asymmetry": 0.65, "Vzz_axis": "at 66° to its shortest bond (to Pb)", "isotope": "35Cl", "quadrupole_coupling_size_MHz": 7.12, "highest_NQR_line_MHz": 3.81}, "Cl4": {"Vzz_1e21_V_per_m2": -4.09, "asymmetry": 0.25, "Vzz_axis": "at 89° to its shortest bond (to Pb)", "isotope": "35Cl", "quadrupole_coupling_size_MHz": 8.08, "highest_NQR_line_MHz": 4.08}, "Cl5": {"Vzz_1e21_V_per_m2": 4.45, "asymmetry": 0.11, "Vzz_axis": "at 21° to its shortest bond (to Pb)", "isotope": "35Cl", "quadrupole_coupling_size_MHz": 8.8, "highest_NQR_line_MHz": 4.41}}}, "ground_state": {"method": "r²SCAN+rVV10", "program": "dft", "energy_above_hull_meV_per_atom": 0, "magnetic_order": "none"}, "notes_on_the_results": {"notes": ["By Löwdin's projections, Cl3's p orbital along the axis of Vzz holds 1.87 electrons, and the two across it 1.79 each on average; Cl4's p orbital along the axis of Vzz holds 1.87 electrons, and the two across it 1.79 each on average; Cl5's p orbital along the axis of Vzz holds 1.76 electrons, and the two across it 1.85 each on average. These counts move charge from anions to cations, so they compare only between sites with like neighbours, and to about 0.03 electron. In our tests an imbalance of under 0.2 electron followed the gradient poorly.", "Where the asymmetry is near 1, Vzz's sign and axis say little.", "The remaining notes are on the crystal's structure and ground state.", "The ground state's band edges weren't searched for again with spin–orbit coupling, so its gap with that may be too wide."]}, "run_times": {"this_property": ["r²SCAN+rVV10 single point with electric field gradients (32 atoms, 48 k-points): 32 s on 16 vCPUs (AMD EPYC).", "r²SCAN+rVV10 single point (32 atoms, 48 k-points): 37 s on 16 vCPUs (AMD EPYC).", "Together these used 18 vCPU-minutes."]}}